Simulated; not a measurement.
{"formula": "Sr2Pd4ZnSn3", "space_group": "P-4m2", "property": "plasma frequency and Fermi velocity", "method": {"name": "r²SCAN", "program": "The DFT code and BoltzTraP2 26.3.1", "known_error": "In our tests on 28 metals, its plasma frequencies missed the measured ones by 13% in the median and were mostly too high, most of all in the magnets Fe and FeSn, at 1.7 and 2.6 times the measured."}, "notes": ["BoltzTraP2 interpolated the bands from 228 irreducible k-points. The sums over the Fermi surface are at 300 K, without spin–orbit coupling. The plasma frequency is Drude's, unscreened. All electrons are taken to have one mean free path λ, which isn't calculated. Correlations that make electrons heavier are left out."], "structure": {"cell": {"a": 4.63, "c": 10.504}, "sites": [["Sr", "2g", 0, 0.5, 0.2497], ["Pd", "1a", 0, 0, 0], ["Pd", "1b", 0.5, 0.5, 0], ["Pd", "2g", 0, 0.5, 0.621], ["Zn", "1c", 0.5, 0.5, 0.5], ["Sn", "1d", 0, 0, 0.5], ["Sn", "2g", 0, 0.5, 0.8736]], "relaxed_in": "r²SCAN", "starting_structure": "a calculated one from the Alexandria database"}, "values": {"plasma_frequency_eV": 4.53, "rms_fermi_velocity_1e5_m_per_s": 5.99, "resistivity_times_mean_free_path_1e-16_ohm_m2": 15.3, "lowest_plasma_frequency_eV": 3.56, "highest_plasma_frequency_eV": 4.94, "resistivity_times_mean_free_path_along_best_axis_1e-16_ohm_m2": 12.5, "resistivity_times_mean_free_path_along_worst_axis_1e-16_ohm_m2": 27.2}, "ground_state": {"method": "r²SCAN", "program": "dft", "energy_above_hull_meV_per_atom": 25, "magnetic_order": "none"}, "notes_on_the_results": {"notes": ["The plasma frequency is 4.94 eV in the ab plane and 3.56 along c, with a root mean square of 4.53. On their own k-mesh, these sums have 0.49 states per eV and atom at the Fermi level.", "The resistivity times λ is 12.5 × 10⁻¹⁶ Ω m² in the ab plane and 27.2 along c, with a harmonic mean of 15.3."]}, "run_times": {"this_property": ["r²SCAN single point with band energies (10 atoms, 196 k-points, bands at 40 k-points): 19 s on 4 vCPUs (AMD EPYC).", "r²SCAN single point with band energies, 4 runs (10 atoms, 196 k-points): from 14 s (bands at 105 k-points) to 44 s (bands at 320 k-points) on 16 vCPUs (AMD EPYC), summing to 1.9 min.", "BoltzTraP2, band interpolation and Boltzmann transport, 3 runs (10 atoms, 8 bands): from 5 s (40 irreducible k-points) to 7 s (228 irreducible k-points) on 4 vCPUs (AMD EPYC), summing to 17 s.", "Together these used 33 vCPU-minutes."]}}